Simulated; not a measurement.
{"material": "amorphous La₇₉Mg₂₁ oxide", "family": "amorphous high-κ oxides", "design": {"base": "La", "second": "Mg", "second_percent": 21, "third": null, "third_percent": 0, "fourth": null, "fourth_percent": 0, "nitrogen": 0}, "nominal_atomic_percent": {"La": 32.99, "Mg": 8.77, "O": 58.25}, "method": "One cell of this glass, which learned potentials quenched from the melt and DFT then relaxed. One cell's values scatter about the glass's. Springs kept the hot anions from pairing. So fast a quench leaves more disorder than a real glass has, and the composition may really crystallise or unmix. VASP then calculated the cells in r²SCAN+rVV10 at one k-point, without spin. A cell counts as relaxed if no force is over 0.15 eV/Å. A learned potential proposes how the ions follow a strain or a field, and directions in which it slides are pinned. That can leave one cell's modulus a fifth too high. The moduli are Voigt's averages, an upper bound. Neighbours are counted within 1.32 times the cation's usual distance to its three nearest anions, and their means are over the cations. The mean bond length averages each kind of bond's median. The formation energy is from the elements' crystals and molecules, whose runs had their own cutoff and k-meshes, with no correction. The electrons' responses are plain r²SCAN's. The spectrum is of independent electrons on a finer mesh, with the empty bands raised by HSE06's shift. Tauc's line is fitted where α is 30,000 to 200,000 per cm, and no gap is given where it ends well below the cells' lowest transitions. The index is at 633 nm, from ε∞ in a finite field, with that spectrum's dispersion.", "check_against_measurements": {"summary": "Against measurements on dense films and bulk glasses of oxides and oxynitrides, this method's mean error, and its root-mean-square error in a change, were: density 1% low and 5% (45 cases); Young's modulus 18% low and 21% (29 cases); index 1% high and 3% (34 cases); dielectric constant κ 3% low and 37% (76 cases); Tauc gap 13% low and 23% (31 cases, and 1 with no value). Over amorphous materials of all sorts, they were 1% high and 2% for 50 bond lengths, and 1% high and 13% for 53 coordination numbers. No formation energy or thermal conductivity was compared.", "properties": {"density": {"bar": "met", "least_change_taken_as_resolved": "12%"}, "Young's modulus": {"bar": "missed, with an error in a change of 21% (23% among films), against a bar of 11% and 64% for predicting no change", "least_change_taken_as_resolved": "26%"}, "refractive index": {"bar": "missed, with an error in a change of 4.1% among films, against a bar of 3.5% and 19% for predicting no change", "least_change_taken_as_resolved": "7%"}, "dielectric constant κ": {"bar": "missed, with an error in a change of 37% (45% among films), against a bar of 15% and 90% for predicting no change", "least_change_taken_as_resolved": "57%"}, "Tauc gap": {"bar": "missed, with an error in a change of 23%, against a bar of 9% and 39% for predicting no change", "least_change_taken_as_resolved": "26%"}, "mean bond length": {"bar": "missed, with an error in a change of 2.7% among films, against a bar of 2% and 22% for predicting no change", "least_change_taken_as_resolved": "4%"}, "mean coordination number": {"bar": "missed, with an error in a change of 13% (15% among films), against a bar of 10% and 69% for predicting no change", "least_change_taken_as_resolved": "17%"}}}, "known_limit": "In the comparison with measurements, five of nine films with much La or Zr had a calculated κ of 1.6 to 1.8 times the measured one, though two of LaLuO₃ had a third too little. So a rise in κ that comes from adding either may not be real.", "atoms_in_the_cell": {"La": 34, "Mg": 9, "O": 60}, "density_g_per_cm3": 5.824, "youngs_modulus_gpa": 72.555, "mean_coordination": 5.86, "mean_bond_length_angstrom": 2.375, "formation_energy_ev_per_atom": -3.482, "static_dielectric_constant": 24.417, "refractive_index": 2.043, "tauc_gap_ev": 4.864, "bulk_modulus_gpa": 70.652, "shear_modulus_gpa": 27.3, "electronic_dielectric_constant": 4.04, "hse06_gap_between_levels_at_gamma_ev": 4.703, "failures": [], "structure_from_the_learned_potential": {"cubic_cell_side_angstrom": 11.914, "positions_angstrom": {"La": [[10.62, 5.474, 6.8], [4.951, 10.013, 2.064], [7.234, 6.13, 4.231], [9.905, 8.974, 0.204], [5.111, 8.614, 5.639], [9.949, 3.552, 0.71], [3.437, 9.014, 8.452], [6.484, 6.472, 8.991], [2.506, 5.179, 8.529], [0.85, 2.379, 6.215], [6.715, 3.111, 10.69], [8.303, 10.087, 3.383], [3.372, 0.996, 8.506], [1.796, 8.816, 2.763], [4.008, 4.483, 0.953], [6.471, 10.981, 8.725], [10.125, 11.262, 9.39], [0.813, 10.667, 6.688], [10.571, 6.823, 3.114], [4.317, 0.197, 5.16], [9.53, 0.306, 6.056], [2.736, 1.212, 2.131], [1.249, 2.755, 11.016], [10.21, 2.772, 9.145], [4.412, 3.981, 5.152], [7.33, 6.314, 0.802], [0.674, 6.317, 11.836], [3.94, 7.559, 11.456], [6.6, 1.522, 2.544], [8.787, 8.581, 6.778], [1.15, 4.457, 3.263], [9.354, 3.321, 4.241], [1.631, 10.615, 11.225], [7.062, 2.745, 7.116]], "Mg": [[4.782, 0.782, 11.529], [6.814, 9.135, 11.127], [0.148, 8.034, 9.04], [11.894, 1.046, 3.353], [10.867, 0.262, 0.786], [9.431, 6.291, 10.116], [4.135, 6.534, 3.19], [1.669, 6.872, 5.937], [7.902, 0.041, 0.169]], "O": [[5.038, 6.351, 5.13], [10.898, 1.598, 11.168], [5.435, 1.013, 9.727], [4.816, 2.029, 6.669], [6.589, 8.418, 7.585], [9.563, 3.251, 6.86], [2.742, 6.742, 1.439], [6.263, 4.217, 8.556], [9.468, 6.609, 5.261], [8.998, 6.399, 8.204], [11.466, 5.241, 1.639], [4.65, 1.979, 3.612], [8.175, 1.312, 4.486], [2.262, 0.569, 6.464], [2.028, 10.91, 8.817], [8.768, 4.959, 2.588], [6.023, 11.737, 0.819], [6.155, 11.192, 3.749], [5.196, 9.409, 10.052], [9.228, 11.151, 1.408], [0.66, 6.597, 7.723], [8.786, 8.049, 2.133], [5.585, 5.587, 11.274], [1.923, 3.263, 1.226], [11.259, 10.67, 11.321], [4.14, 6.8, 8.827], [9.737, 10.068, 5.11], [11.115, 0.873, 7.926], [1.826, 2.823, 8.619], [7.228, 8.481, 4.806], [5.892, 8.319, 0.712], [8.203, 1.817, 9.121], [5.069, 2.474, 0.586], [11.613, 0.498, 5.192], [8.503, 10.833, 7.638], [10.95, 7.428, 10.553], [0.845, 6.994, 4.157], [8.514, 4.708, 10.995], [8.029, 7.611, 10.801], [3.011, 9.527, 0.784], [4.72, 10.766, 7.175], [11.775, 8.183, 1.482], [8.062, 10.605, 10.658], [2.823, 0.778, 11.27], [2.36, 8.742, 6.348], [2.473, 4.96, 10.885], [1.848, 8.284, 10.188], [10.537, 2.186, 2.527], [0.671, 0.134, 1.732], [1.543, 2.197, 3.937], [11.412, 4.37, 10.624], [2.328, 4.816, 6.154], [3.994, 8.416, 3.542], [3.399, 4.723, 3.283], [3.14, 11.134, 3.355], [11.16, 9.539, 8.114], [7.979, 2.013, 0.533], [5.75, 5.768, 2.358], [11.426, 4.144, 4.966], [6.976, 4.018, 5.15]]}}, "structure_relaxed_by_dft": {"cubic_cell_side_angstrom": 11.894, "positions_angstrom": {"La": [[10.609, 5.463, 6.8], [4.966, 9.984, 2.079], [7.199, 6.116, 4.208], [9.888, 8.969, 0.209], [5.095, 8.582, 5.665], [9.932, 3.539, 0.695], [3.427, 9.019, 8.453], [6.492, 6.447, 8.977], [2.493, 5.193, 8.519], [0.837, 2.377, 6.218], [6.697, 3.085, 10.652], [8.281, 10.053, 3.389], [3.371, 0.985, 8.483], [1.808, 8.847, 2.779], [4.003, 4.469, 0.939], [6.476, 10.982, 8.726], [10.108, 11.257, 9.368], [0.796, 10.648, 6.672], [10.563, 6.825, 3.127], [4.295, 0.187, 5.15], [9.532, 0.306, 6.04], [2.738, 1.211, 2.111], [1.231, 2.76, 10.98], [10.176, 2.78, 9.122], [4.389, 3.967, 5.152], [7.324, 6.29, 0.79], [0.678, 6.324, 11.828], [3.939, 7.557, 11.451], [6.601, 1.514, 2.558], [8.786, 8.562, 6.769], [1.162, 4.462, 3.258], [9.338, 3.321, 4.224], [1.611, 10.6, 11.227], [7.069, 2.692, 7.065]], "Mg": [[4.766, 0.777, 11.515], [6.811, 9.115, 11.108], [0.139, 8.026, 9.038], [11.888, 1.047, 3.335], [10.832, 0.281, 0.816], [9.446, 6.265, 10.101], [4.111, 6.524, 3.177], [1.669, 6.878, 5.926], [7.883, 0.043, 0.17]], "O": [[5.021, 6.329, 5.134], [10.89, 1.616, 11.158], [5.427, 1.022, 9.719], [4.81, 2.018, 6.656], [6.589, 8.402, 7.582], [9.571, 3.206, 6.826], [2.737, 6.732, 1.452], [6.321, 4.195, 8.513], [9.445, 6.579, 5.251], [9.011, 6.395, 8.192], [11.427, 5.243, 1.637], [4.643, 1.959, 3.596], [8.123, 1.332, 4.552], [2.248, 0.567, 6.454], [2.005, 10.893, 8.831], [8.72, 4.92, 2.558], [6.006, 11.722, 0.826], [6.147, 11.178, 3.758], [5.186, 9.405, 10.045], [9.184, 11.139, 1.427], [0.659, 6.606, 7.708], [8.765, 8.022, 2.125], [5.581, 5.552, 11.239], [1.891, 3.259, 1.209], [11.223, 10.68, 11.307], [4.143, 6.79, 8.766], [9.734, 10.032, 5.103], [11.127, 0.874, 7.908], [1.83, 2.826, 8.592], [7.196, 8.461, 4.792], [5.899, 8.313, 0.716], [8.204, 1.737, 9.08], [5.057, 2.472, 0.573], [11.607, 0.474, 5.157], [8.481, 10.82, 7.612], [10.932, 7.431, 10.559], [0.848, 7.009, 4.15], [8.501, 4.693, 10.974], [8.027, 7.594, 10.782], [3.025, 9.521, 0.785], [4.697, 10.775, 7.206], [11.757, 8.208, 1.494], [8.062, 10.582, 10.649], [2.805, 0.787, 11.281], [2.361, 8.744, 6.331], [2.483, 4.963, 10.864], [1.845, 8.248, 10.196], [10.495, 2.14, 2.506], [0.671, 0.1, 1.734], [1.544, 2.199, 3.932], [11.386, 4.406, 10.527], [2.3, 4.803, 6.132], [3.994, 8.401, 3.551], [3.402, 4.699, 3.266], [3.126, 11.108, 3.345], [11.125, 9.514, 8.092], [7.971, 2.014, 0.51], [5.727, 5.766, 2.335], [11.394, 4.164, 4.938], [6.953, 3.999, 5.117]]}}, "run_times": ["melt and quench on the learned potential PET-MAD-S 1.6 (with VASP's single points, to correct its pressure), 6 runs (98 to 103 atoms): 6,915 to 7,200 s each on 4 vCPUs (AMD EPYC).", "r²SCAN+rVV10 relaxation in VASP, 6 runs (98 to 103 atoms): 370 to 1,354 s each on 16 vCPUs (AMD EPYC, Intel Xeon).", "r²SCAN response to a field in VASP, 4 runs (103 atoms): 2,023 to 2,888 s each on 16 vCPUs (AMD EPYC, Intel Xeon).", "r²SCAN+rVV10 force constants in VASP, 4 runs (103 atoms): 556 to 1,017 s each on 16 vCPUs (AMD EPYC).", "r²SCAN+rVV10 elastic constants in VASP, 6 runs (98 to 103 atoms): 1,628 to 2,306 s each on 16 vCPUs (AMD EPYC, Intel Xeon).", "HSE06 levels in VASP, 4 runs (103 atoms): 310 to 603 s each on 16 vCPUs (AMD EPYC, Intel Xeon).", "r²SCAN optical spectrum in VASP, 4 runs (103 atoms): 1,118 to 1,890 s each on 16 vCPUs (AMD EPYC, Intel Xeon)."]}